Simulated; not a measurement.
{"formula": "AlOCl", "space_group": "Pmmn", "property": "relaxed structure and ground state", "method": {"name": "PBE+D3", "program": "dft", "in_general": "The crystal is relaxed with density functional theory in a plane-wave PAW code, using PBE+D3, with spin. That is PBE, a GGA functional, with the D3(BJ) correction for dispersion forces. DFT starts from a learned potential's guess (PET-MAD or PET-OMat) where that lies near the starting structure, and from the starting structure too where the guess goes far. A few collinear magnetic orders are tried wherever a moment survives, and the relaxation keeps the starting symmetry unless such an order lowers it. All this is at 0 K, for perfectly ordered crystals, without zero-point energy, spin–orbit coupling or a Hubbard U."}, "structure": {"origin_choice": 2, "cell": {"a": 3.151, "b": 3.637, "c": 7.856}, "sites": [["Al", "2a", 0.25, 0.25, 0.1056], ["O", "2b", 0.25, 0.75, 0.0499], ["Cl", "2b", 0.25, 0.75, 0.6807]], "relaxed_in": "PBE+D3", "starting_structure": "a calculated one from the Materials Project", "before_relaxation": {"space_group": "Pmmn", "origin_choice": 2, "cell": {"a": 3.141, "b": 3.619, "c": 7.926}, "sites": [["Al", "2a", 0.25, 0.25, 0.1036], ["O", "2b", 0.25, 0.75, 0.0486], ["Cl", "2b", 0.25, 0.75, 0.6856]]}}, "values": {"volume_Å3_per_atom": 15.0, "density_g_per_cm3": 2.89, "formation_energy_eV_per_atom": -2.436, "band_gap_eV": 5.74, "least_direct_gap_eV": 5.97, "magnetic_order": "none"}, "notes_on_the_results": {"notes": ["Relaxed AlOCl: space group Pmmn, 6 atoms in the primitive cell, 15.00 Å³ per atom, 2.89 g/cm³", "Neighbours: Al has 4 O (2 at 1.87 and 2 at 1.99 Å) and 2 Cl at 2.30 Å [AlO₄Cl₂ octahedron, angles 82 to 104°]. O has 4 Al (2 at 1.87 and 2 at 1.99 Å). Cl has 2 Al at 2.30 Å (86° apart). The shortest Al–Al distance is 2.92 Å.", "The strongest bonds, judged by their lengths, form layers, and the shortest contact between those is Cl–Cl at 3.72 Å.", "Formation energy: −2.436 eV per atom, from fcc Al (space group Fm-3m), O₂ molecules and Cl₂ molecules.", "Magnetism: no moments survive from a start with parallel spins.", "Band gap (PBE+D3): 5.74 eV, indirect, from a point near k = (0.42, 0, 0.5) to Γ. The least direct gap is 5.97 eV, at Γ. Here k is in the reciprocal axes of the conventional cell."]}, "run_times": {"this_calculation": ["PBE+D3 single point (6 atoms, 100 k-points, spin-polarised): 6 s on 4 vCPUs (Intel Xeon).", "PBE+D3 relaxation, 2 runs (6 atoms): 10 s (400 k-points, 2 steps) and 11 s (100 k-points, 8 steps) on 4 vCPUs (Intel Xeon).", "PBE+D3 single point with band energies, 2 runs (6 atoms, 100 k-points): 5 s (bands at 16 k-points) and 8 s (bands at 130 k-points) on 4 vCPUs (Intel Xeon).", "s-dftd3, D3 dispersion energies at several volumes (6 atoms): 1 s on 4 vCPUs (AMD EPYC).", "Together these used 2.7 vCPU-minutes."]}}